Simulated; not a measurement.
{"formula": "KCaBr3", "space_group": "Pnma", "property": "surface energy and band edges", "of": {"face": "(0 1 0)", "termination": "half a plane of KBr, with Br at 2.11 Å beneath it as cut"}, "method": {"name": "r²SCAN+rVV10 on a slab, with HSE06 for the band edges that are marked so", "program": "dft", "known_error": "In our tests on ten faces, ionisation energies were on average 0.4 eV off in HSE06 and 0.8 in r²SCAN, and up to 1.1 and 1.7 too low (MgO), and seven faces' affinities 0.3 and 0.4 eV off on average, and up to 0.9 and 1.2; the surface energy is untested."}, "notes": ["The band edges are the crystal's own, and leave out the face's states in the gap.", "The cut leaves half of one plane on each side, and a face that ends in a whole plane can have very different values.", "The cut breaks 13.4 K–Br (3.26 to 3.80 Å) and 3.4 Ca–Br (2.86 Å) bonds per nm², for the two new faces together.", "The slab is bare and stoichiometric. A learned potential (PET-OMat) chose its cut and starting positions, from which r²SCAN+rVV10 relaxed it, with its middle held. A reconstruction may have been missed.", "The remaining notes are on the crystal's structure and ground state.", "The gap of a halide in r²SCAN+rVV10 is typically 25 to 35% too narrow, by our tests."], "values": {"surface_energy_J_per_m2": 0.41, "ionisation_energy_eV": 6.83, "electron_affinity_eV": 1.41, "ionisation_energy_hse06_eV": 7.3, "electron_affinity_hse06_eV": 1.32, "gap_at_face_eV": 4.68, "filled_surface_states_above_valence_top_eV": 0.61, "empty_surface_states_below_conduction_bottom_eV": 0.14, "tensile_surface_stress_averaged_over_directions_N_per_m": 0.1, "outer_atoms_move_out_from_slab_middle_A": {"K": -0.25, "Br": 0.1}}, "structure": {"cell": {"a": 8.004, "b": 10.889, "c": 7.442}, "sites": [["K", "4c", 0.086, 0.25, 0.4676], ["Ca", "4a", 0, 0, 0], ["Br", "4c", 0.4703, 0.25, 0.6145], ["Br", "8d", 0.1927, 0.5562, 0.6842]], "relaxed_in": "r²SCAN+rVV10", "starting_structure": "a calculated one from the Materials Cloud three-dimensional crystals database, as copied in the data set Massive Atomic Diversity", "slab": {"atoms": 40, "thickness_A": 21.8, "surface_cell": {"a": 7.44, "b": 8.0, "gamma": 90.0}}}, "ground_state": {"method": "r²SCAN+rVV10", "program": "dft", "energy_above_hull_meV_per_atom": 9, "magnetic_order": "none"}, "notes_on_the_results": {"notes": ["Another cut of this face gives 0.31 J/m², as the mean of its two sides.", "The remaining notes are on the crystal's structure and ground state.", "The crystal lies 9 meV per atom above another structure of this formula, one from the Materials Project in space group Cmcm."]}, "run_times": {"this_property": ["The learned potential PET-OMat, first guess at the structure, which DFT may not use (20 atoms): 13 s on 4 vCPUs (AMD EPYC).", "The learned potential PET-OMat, screening and relaxations of candidate slabs, 3 runs (at most 128 atoms): from 48 s (1 face) to 10 min (13 faces) on 16 vCPUs (AMD EPYC), summing to 12 min.", "r²SCAN+rVV10 single point, 9 runs (cell with vacuum): from 13 s (40 atoms, 4 k-points) to 30 s (60 atoms, 6 k-points) on 16 vCPUs (AMD EPYC), summing to 3.0 min.", "r²SCAN+rVV10 single point, 7 runs (20 atoms): from 16 s (18 k-points) to 29 s (9 k-points, cell with vacuum) on 4 vCPUs (AMD EPYC), summing to 2.5 min.", "r²SCAN+rVV10 relaxation in a fixed cell, 8 runs (cell with vacuum): from 14 s (20 atoms, 6 k-points, 5 steps) to 41 s (60 atoms, 6 k-points, 4 steps) on 16 vCPUs (AMD EPYC), summing to 3.8 min.", "r²SCAN+rVV10 single point with band energies, 4 runs (cell with vacuum): from 67 s (40 atoms, 9 k-points, bands at 16 k-points) to 99 s (60 atoms, 6 k-points, bands at 14 k-points) on 16 vCPUs (AMD EPYC), summing to 5.4 min.", "r²SCAN+rVV10 single point with band energies, 2 runs (20 atoms, bands at 1 k-point): 16 s (8 k-points) and 19 s (18 k-points) on 4 vCPUs (AMD EPYC).", "HSE06 single point with band energies (20 atoms, 8 k-points, bands at 1 k-point): 18 s on 16 vCPUs (AMD EPYC).", "HSE06 single point, 4 runs (4 k-points, cell with vacuum): from 17 s (20 atoms) to 58 s (40 atoms) on 16 vCPUs (AMD EPYC), summing to 2.6 min.", "Together these used 7.4 vCPU-hours.", "These runs were for 4 cuts of its faces together."]}}